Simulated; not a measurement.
{"subject": "Diffusion of one Ti adatom on bare GaN(10-10)", "series": ["Adatoms on bare GaN(10-10), in which the adatom changes", "Ti adatoms on bare faces of compounds and semiconductors, in which the substrate changes"], "substrate": "The cell has Ga₄₈N₄₈ and one adatom, in 10.85 × 10.35 Å at 118°, and is 24.6 Å high. The slab was cut from the bulk crystal, with 4 bilayers and a bare, relaxed back. The lowest 2 are held. Its lattice constants are r²SCAN+rVV10's. The clean slab was relaxed in each semilocal method, also from one random shake, which found nothing lower by over 0.02 eV.", "method": {"r²SCAN+rVV10": "Plane-wave PAW in the DFT code, with a cutoff of 510 eV (the middle of a smooth one), 2 × 2 k-points centred on Γ, Gaussian smearing of 0.01 eV extrapolated to zero, and a dipole correction. Spin is collinear, with a free moment. Each site and saddle is converged to 0.03 eV/Å on DFT's own forces, and each saddle's DFT curvature along its path is negative or nearly zero, unless a doubt says otherwise. Forces had an SCF tolerance of 1e-6 eV an atom, which is looser than the default. Each energy had the default, and the program's search for lower electronic states.", "rev-vdW-DF2": "Converged in the same way in the same cell, with a cutoff of 510 eV. Its points began at r²SCAN+rVV10's, and it had no search of its own for other sites or paths.", "PBEsol": "Converged in the same way in the same cell, with a cutoff of 510 eV. r²SCAN+rVV10's points didn't give its barriers, so it had a search of its own, from those paths.", "HSE06+D3(BJ)": "Single points on r²SCAN+rVV10's structures, at 510 eV, with the search for lower electronic states. D3 has its published weights, under which its coefficients can jump along a path, so the barriers are HSE06's without it. Only each route's highest saddle was repeated.", "search": "The learned potential PET-MAD-S v1.6.0 and then PET-OMat-S v1.0.0, corrected to this case's 56 r²SCAN+rVV10 points, proposed the structures. From 18 unlike places it found 5 sites and traced 10 paths between sites. Exchange with the surface's atoms isn't covered. Every energy here is DFT's, but which sites a saddle joins, and the stability of each point in other directions, rest on that corrected potential. Further rounds let routes stop at minima beneath the surface that lie above the lowest site, but DFT converged no lower route, so the sites and routes are the earlier rounds'.", "left_out": "The energies have no zero-point or thermal part, and no spin–orbit coupling. The cell is neutral, and the surface has no defects but those named."}, "known_errors": ["Against 87 measured barriers on flat faces, mostly of metals, r²SCAN+rVV10's median error is 26% (0.08 eV), more often too high than too low, which misses our mark of 20%. Between cases that share an adatom or a substrate and differ by over 0.1 eV, it has the right order in 169 of 186 pairs, with a mean error of 47% of the mean difference. The measurements have errors too, and those of different laboratories sometimes differ severalfold. Only 9 of them aren't on metals (Ge(001), Si(001), TiO2(110), graphene), and there the median error is 31% (0.09 eV), or 26% in PBEsol.", "Against 26 measured adsorption energies of metal atoms, nearly all on metals, r²SCAN+rVV10's median error is 26% (0.53 eV; always guessing the measured median gives 15%), and it binds too strongly in 21. That misses our mark of 10%.", "A harder search from other starts, begun on another potential, was made for 19 random cases of this sort (4 slower ones, on the less symmetric faces above all, had not ended, and may do worse). It changed 1 of 18 barriers by over 0.03 eV (+0.12 eV), and 3 more had a value in only one of the searches. Rearranged structures are only met by chance, and it met one over 0.1 eV below the usual search's lowest in 4 of those cases. In one its lowest site was 0.1 eV (3%) lower.", "Thicker or wider slabs of this sort weren't tried with an adatom."], "meanings": "An adsorption energy is from the clean slab and the free atom, and is negative where the atom binds. A barrier for hopping is the highest saddle on the lowest route that was found from the adatom's lowest site to a copy of it, less that site's energy. A structure counts as rearranged, and not as a site, if an atom of the slab has left its place, or if the adatom lies over 2 Å below where it would touch the slab from above (by covalent radii).", "doubts": ["Some of these results are doubtful; see the notes after them."], "energies_eV": {"barrier for hopping, in the easiest direction": {"r²SCAN+rVV10": 0.893, "rev-vdW-DF2": 1.007, "HSE06": 0.675}, "barrier for hopping, in any other direction": {"r²SCAN+rVV10": 2.725, "rev-vdW-DF2": 3.265, "PBEsol": 3.158, "HSE06": 2.572}, "adsorption energy": {"r²SCAN+rVV10": -4.363, "rev-vdW-DF2": -4.852, "PBEsol": -4.958, "HSE06+D3(BJ)": -4.1}, "adsorption energy in the rearranged structure": {"r²SCAN+rVV10": -6.044}}, "not_found": ["PBEsol has no barrier for hopping in the easiest direction, as it didn't converge on a saddle at the top of the path."], "agreement_between_methods": ["The barrier for hopping spans 0.332 eV among these 3 methods, or 39% of their mean size.", "The adsorption energy spans 0.858 eV among these 4 methods, or 19% of their mean size.", "They agree on the sign of each energy that more than one of them gives."], "rates_per_second": {"about": "At 25, 100, 250 and 400 °C, for crossing one copy of that saddle from the site that its barrier counts from, by transition-state theory with no tunnelling or recrossing. Every method takes r²SCAN+rVV10's prefactors, which treat the adatom alone, on a held slab, as a quantum harmonic oscillator. The prefactors haven't been checked against measurements, and an error of 0.1 eV in a barrier changes a rate 49-fold at 25 °C and 5.6-fold at 400 °C.", "hopping, in the easiest direction": {"prefactor": "9.1e12, 8.9e12, 8.7e12, 8.7e12 (from vibrations of 6.5, 6.6 and 9.8 THz at the site, and 4.9 and 9.9 THz across the saddle)", "r²SCAN+rVV10": "7.3e-3, 7.7e0, 2.2e4, 1.8e6", "rev-vdW-DF2": "8.6e-5, 2.2e-1, 1.7e3, 2.5e5", "HSE06": "3.5e1, 6.8e3, 2.7e6, 7.6e7", "fastest_over_slowest": "4.1e5, 3.0e4, 1.6e3, 3.1e2"}, "hopping, in any other direction": {"prefactor": "3.3e13, 3.1e13, 3.0e13, 2.9e13 (from vibrations of 6.5, 6.6 and 9.8 THz at the site, and 3.4 and 4.4 THz across the saddle)", "r²SCAN+rVV10": "2.9e-33, 4.9e-24, 1.7e-13, 1.1e-7", "rev-vdW-DF2": "2.1e-42, 2.5e-31, 1.0e-18, 1.0e-11", "PBEsol": "1.4e-40, 6.9e-30, 1.1e-17, 6.6e-11", "HSE06": "1.1e-30, 5.7e-22, 4.9e-12, 1.6e-6", "fastest_over_slowest": "5.2e11, 2.3e9, 4.7e6, 1.5e5"}}, "routes_in_r²SCAN+rVV10": {"barrier for hopping, in the easiest direction": "The route runs along [1-210]. On the corrected potential the route has 2 moves, of 1.6 and 1.8 Å, and advances by (-2.8, -1.5) Å.", "barrier for hopping, in any other direction": "The route runs across [1-210]. On the corrected potential the route has 3 moves, of 1.3, 0.8 and 3.3 Å, and advances by (-2.5, 4.5) Å."}, "sites_and_saddles_in_r²SCAN+rVV10": {"lowest site": {"nearest_neighbours_A": "1 N at 1.92, 1 N at 1.93, 1 Ga at 2.55, 1 Ga at 2.61, 1 Ga at 2.62", "height_over_the_clean_slab's_outermost_atom_A": 1.3, "most_displaced_atom_of_the_slab": "Ga, by 0.50 Å", "adatom's_Bader_charge_e": 1.28, "adatom's_Hirshfeld_moment_muB": 1.04, "cell's_moment_muB": 2.0, "highest_filled_and_lowest_empty_level_at_the_sampled_k_points_from_the_vacuum_eV": {"r²SCAN+rVV10": [-4.25, -3.46], "HSE06+D3(BJ)": [-4.22, -2.97]}, "atoms_around_the_adatom_A": "Ti 0.00 0.00 0.00; N 1.12 0.99 -1.21; N -1.44 -0.41 -1.21; Ga -0.46 0.83 -2.37; Ga 2.18 -0.87 -1.15; Ga -0.47 -2.30 -1.16; N 1.13 -2.09 -2.28; N -1.37 2.51 -2.26; Ga 2.35 2.24 -2.07; Ga -3.17 -0.75 -2.07; N -0.12 0.21 -4.11"}, "saddle of the hop in the easiest direction": {"energy_over_the_lowest_site_eV": 0.893, "nearest_neighbours_A": "1 N at 1.83, 1 Ga at 2.53", "height_over_the_clean_slab's_outermost_atom_A": 1.79, "most_displaced_atom_of_the_slab": "Ga, by 0.62 Å", "adatom's_Bader_charge_e": 0.94, "adatom's_Hirshfeld_moment_muB": 1.9, "cell's_moment_muB": 2.0, "highest_filled_and_lowest_empty_level_at_the_sampled_k_points_from_the_vacuum_eV": {"r²SCAN+rVV10": [-3.63, -3.28], "HSE06+D3(BJ)": [-3.88, -2.81]}, "adatom's_rough_share_of_the_motion_along_the_path": 0.93, "atoms_around_the_adatom_A": "Ti 0.00 0.00 0.00; N -0.54 0.09 -1.75; Ga 0.57 -1.94 -1.53; Ga 0.66 1.27 -2.68; N 2.30 1.41 -1.76; Ga -2.19 -0.29 -2.63; Ga 3.16 -0.18 -2.06; N 2.15 -1.63 -2.70; N -0.29 2.96 -2.70; N -3.25 -1.60 -1.78; Ga -2.07 2.89 -2.04; N -0.59 -3.10 -2.65"}, "saddle of the hop in another direction": {"energy_over_the_lowest_site_eV": 2.725, "nearest_neighbours_A": "2 Ga at 2.72", "height_over_the_clean_slab's_outermost_atom_A": 1.99, "most_displaced_atom_of_the_slab": "Ga, by 0.11 Å", "adatom's_Bader_charge_e": 0.63, "adatom's_Hirshfeld_moment_muB": 3.01, "cell's_moment_muB": 4.0, "highest_filled_and_lowest_empty_level_at_the_sampled_k_points_from_the_vacuum_eV": {"r²SCAN+rVV10": [-4.08, -3.37], "HSE06+D3(BJ)": [-4.26, -3.02]}, "adatom's_rough_share_of_the_motion_along_the_path": 0.94, "atoms_around_the_adatom_A": "Ti 0.00 0.00 0.00; Ga -1.60 -0.43 -2.15; Ga 1.25 1.11 -2.15; N 0.19 -0.33 -2.88; N -2.44 1.19 -1.99; N 0.34 2.70 -1.99; Ga 1.12 -2.04 -2.80; N 0.02 -3.34 -1.97; N 2.80 -1.83 -1.97; Ga -1.34 2.49 -2.80"}, "other site 1": {"energy_over_the_lowest_site_eV": 0.879, "nearest_neighbours_A": "1 N at 1.83, 1 Ga at 2.53", "height_over_the_clean_slab's_outermost_atom_A": 1.86, "most_displaced_atom_of_the_slab": "Ga, by 0.61 Å", "adatom's_Bader_charge_e": 0.93, "adatom's_Hirshfeld_moment_muB": 1.93, "cell's_moment_muB": 2.0, "highest_filled_and_lowest_empty_level_at_the_sampled_k_points_from_the_vacuum_eV": {"r²SCAN+rVV10": [-3.66, -3.16]}, "atoms_around_the_adatom_A": "Ti 0.00 0.00 0.00; N -0.17 0.32 -1.80; Ga 0.93 -1.72 -1.60; Ga -1.82 -0.05 -2.71; Ga 1.03 1.50 -2.71; N -2.86 -1.35 -1.85; N 2.70 1.66 -1.85; N -0.21 -2.87 -2.74; N 2.52 -1.38 -2.74; Ga -1.99 -2.93 -2.11; Ga 3.54 0.07 -2.11; Ga -1.70 3.14 -2.12"}, "rearranged structure": {"energy_over_the_lowest_site_eV": -1.681, "place": "beneath the surface", "nearest_neighbours_A": "1 N at 1.86, 1 N at 1.89, 1 N at 1.93, 1 N at 2.00", "height_over_the_clean_slab's_outermost_atom_A": -0.84, "most_displaced_atom_of_the_slab": "Ga, by 3.34 Å, with its neighbours 1 N at 2.24, 1 Ga at 2.77, 1 Ga at 3.22, 1 Ti at 3.37 Å", "adatom's_Bader_charge_e": 2.03, "adatom's_Hirshfeld_moment_muB": 0.0, "highest_filled_and_lowest_empty_level_at_the_sampled_k_points_from_the_vacuum_eV": {"r²SCAN+rVV10": [-4.45, -4.05]}, "atoms_around_the_adatom_A": "Ti 0.00 0.00 0.00; N -1.04 -1.33 0.78; N -0.93 1.65 -0.08; N 1.73 0.17 0.85; N 0.33 -0.58 -1.88; Ga -0.19 -2.95 0.58; Ga 2.62 -1.44 0.60; Ga -2.69 1.64 0.59; Ga -2.80 -1.56 0.02; Ga -1.39 -0.78 -2.80; Ga -1.21 2.29 -1.92; Ga 1.42 0.75 -2.80; Ga 2.84 1.55 -0.02; Ga 1.26 -2.31 -1.95; N 1.59 -2.88 -0.03; Ga 0.20 3.05 1.25; Ga 1.42 1.13 2.84; N -3.70 0.15 -0.04; N 1.88 3.20 -0.05; N -2.47 -2.09 -1.89; N 3.11 0.92 -1.89; N -2.30 0.94 -2.82; N 0.49 2.45 -2.82"}}, "in_the_other_searches": {"PBEsol": {"lowest site": {"nearest_neighbours_A": "1 N at 1.90, 1 N at 1.91, 1 Ga at 2.53, 1 Ga at 2.60, 1 Ga at 2.62", "size_of_the_adatom's_moment_muB": 1.01}}}, "clean_surface": {"band_edges_on_a_Γ_centred_2x2_mesh_from_the_vacuum_eV": {"r²SCAN+rVV10": [-5.87, -3.9], "HSE06+D3(BJ)": [-6.27, -3.46]}, "the_same_at_the_k_points_of_the_adatom's_runs,_which_can_miss_the_edges": {"r²SCAN+rVV10": [-5.87, -3.91], "HSE06+D3(BJ)": [-6.27, -3.46]}}, "free_atom": {"moment_muB": {"r²SCAN+rVV10": 4.0, "rev-vdW-DF2": 3.5, "PBEsol": 4.0, "HSE06+D3(BJ)": 2.0}, "note": "Each is that method's lowest state, while the real atom has 2 unpaired electrons (by ASE's table)."}, "notes_on_the_results": {"doubts": ["The search met a structure in which the atom has gone beneath the surface, or displaced or reacted with its atoms, and which is 1.68 eV lower in r²SCAN+rVV10 and 1.35 eV lower in PBEsol. So any barriers are those of a metastable adatom, and the barrier to that structure, which wasn't calculated, may be lower.", "In r²SCAN+rVV10, rev-vdW-DF2 and HSE06+D3(BJ) the spin differs between a site and its saddle. The barrier assumes that it changes freely, and a crossing of the two states elsewhere on the path could lie higher."]}, "run_times": ["r²SCAN+rVV10 relaxation of a clean slab (96 atoms): 100 s on 16 vCPUs (AMD EPYC).", "search for sites and paths on the learned potential PET-MAD-S v1.6.0 (97 atoms): 399 s on 8 vCPUs (AMD EPYC).", "r²SCAN+rVV10 single points that steer the search in the DFT code, 11 runs (97 atoms): 141 to 730 s each on 16 vCPUs (AMD EPYC, AMD EPYC 9755, Intel Xeon).", "search for sites and paths on the learned potential PET-OMat-S v1.0.0, corrected to the DFT points so far, 9 runs (97 atoms): 213 to 914 s each on 8 vCPUs (AMD EPYC, Intel Xeon).", "r²SCAN+rVV10 points that settle a minimum, and its search for lower states, in the DFT code, 4 runs (97 atoms): 668 to 1,247 s each on 16 vCPUs (Intel Xeon).", "r²SCAN+rVV10 points that settle a saddle, and its search for lower states, in the DFT code, 2 runs (97 atoms): 1,236 to 1,242 s each on 16 vCPUs (AMD EPYC, Intel Xeon).", "r²SCAN+rVV10 single point of a clean slab, with the search for lower states, in the DFT code (96 atoms): 75 s on 16 vCPUs (AMD EPYC).", "r²SCAN+rVV10 states of a free atom in the DFT code (1 atoms): 75 s on 8 vCPUs (AMD EPYC).", "r²SCAN+rVV10 single point of a clean slab, for its band edges, in the DFT code (96 atoms): 11 s on one H200.", "r²SCAN+rVV10 single points for the adatom's vibrations in the DFT code, 3 runs (97 atoms): 428 to 897 s each on 16 vCPUs (AMD EPYC, Intel Xeon).", "rev-vdW-DF2 relaxation of a clean slab, 2 runs (96 atoms): 28 to 140 s each on 16 vCPUs (AMD EPYC).", "rev-vdW-DF2 single point of a clean slab, with the search for lower states, in the DFT code (96 atoms): 91 s on 16 vCPUs (AMD EPYC).", "rev-vdW-DF2 states of a free atom in the DFT code (1 atoms): 124 s on 8 vCPUs (AMD EPYC).", "rev-vdW-DF2 points that settle a minimum, and its search for lower states, in the DFT code (97 atoms): 263 s on 16 vCPUs (AMD EPYC).", "rev-vdW-DF2 points that settle a saddle, and its search for lower states, in the DFT code, 2 runs (97 atoms): 372 to 1,222 s each on 16 vCPUs (AMD EPYC, Intel Xeon).", "PBEsol relaxation of a clean slab, 2 runs (96 atoms): 22 to 100 s each on 16 vCPUs (AMD EPYC).", "PBEsol single point of a clean slab, with the search for lower states, in the DFT code (96 atoms): 62 s on 16 vCPUs (AMD EPYC).", "PBEsol states of a free atom in the DFT code (1 atoms): 69 s on 8 vCPUs (AMD EPYC).", "PBEsol points that settle a minimum, and its search for lower states, in the DFT code, 2 runs (97 atoms): 336 to 672 s each on 16 vCPUs (AMD EPYC, Intel Xeon).", "PBEsol points that settle a saddle, and its search for lower states, in the DFT code, 4 runs (97 atoms): 507 to 1,048 s each on 16 vCPUs (AMD EPYC, Intel Xeon).", "PBEsol single points that steer the search in the DFT code, 5 runs (97 atoms): 159 to 607 s each on 16 vCPUs (AMD EPYC, Intel Xeon).", "HSE06+D3(BJ) single point of a clean slab, with the search for lower states, in the DFT code (96 atoms): 38 s on one H200.", "HSE06+D3(BJ) states of a free atom in the DFT code (1 atoms): 41 s on 8 vCPUs (AMD EPYC).", "HSE06+D3(BJ) single point of a clean slab, for its band edges, in the DFT code (96 atoms): 11 s on one H200.", "HSE06+D3(BJ) single points, with the search for lower states, in the DFT code (97 atoms): 184 s on one H100."]}